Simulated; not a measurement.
{"step": "CCN* → CN* + C*", "face": "Ir(111)", "about": "Part of a survey of atoms and small clusters of C, B, Si and P, some with N or O, which a precursor or co-reactant might leave in the thermal atomic layer deposition of Ir on itself. The slab was cut from the crystal at rev-vdW-DF2's lattice (a = 3.859 Å), and is 11.1 Å thick, with its lowest 67% of atoms held. In rev-vdW-DF2's tests of this slab with Cl, CO and an adatom, a finer k-mesh than the energies' moved an energy of adsorption by up to 0.02 eV (1.0%), a wider cell (where the site was the same) by 0.05 eV (2.3%), and more held layers by 0.06 eV (2.9%), where the percentages are of those energies' mean size.", "method": "Plane-wave PAW DFT in our DFT code. rev-vdW-DF2 made the structures and vibrations, from starts that learned potentials proposed, and r²SCAN+rVV10, optB88-vdW and RPBE are single points on those structures. optB88-vdW is close kin to rev-vdW-DF2, so their agreement shows little, and RPBE has no dispersion, so it binds large fragments too weakly. A star marks what is adsorbed. Each fragment is alone in its cell on a clean face, where a film that grows is crowded and rough. Energies are electronic, with no zero-point energy unless they say so. The slab is Ir96, with its lowest 64 atoms held, in a cell of 1.03 nm² by 27.5 Å, with a dipole correction. Its k-mesh is 2×2 shifted for structures and 3×3 shifted for energies, which are extrapolated from a Gaussian smearing of 0.2 eV. Each energy had a search for lower electronic states. rev-vdW-DF2's also tested for a magnet, and the other methods have spin only where it found one. Wavenumbers are with the slab held still, so by the reduced mass the stretch of a bond to one of its atoms is too low, by up to about half where that atom is much the lighter. Reactants and products are each at their lowest found, and apart, from runs that aren't among those timed here. Atoms count as bonded within 1.22 times the sum of their covalent radii plus 0.1 Å, and hollows of different stacking aren't told apart.", "search": "The learned potential PET-MAD began 18 scans and 40 guesses with the bonds half made, and refined the lowest, which it also tried at 24 other places. Another learned potential climbed from 32 copies of the lowest tops. DFT tried 2 of the lowest paths, and a lower one may exist. Moves between sites and conformers are taken to be faster than the step. One calculator jumped between all these structures, which is the likely cause of any warning on its trajectory's energy.", "known_errors": ["Against 15 barriers of small molecules on Ru, Rh, Ir and NiAl, derived from measurements (three are those of functionals that match molecular beams, one of them RPBE), the mean absolute error was 0.41 eV (46% of the mean size) in rev-vdW-DF2, 0.50 (55%) in r²SCAN+rVV10, 0.35 (39%) in optB88-vdW and 0.16 (18%) in RPBE. On average rev-vdW-DF2 put the 7 from the gas 0.56 eV (77%) too low, the 5 splittings on the surface 0.29 eV (31%) too low and the 3 recombinations 0.28 eV (22%) too high. In rev-vdW-DF2, 29 differences between them of over 0.2 eV (0.87 on average) were 58% off, and 86% had the right sign. So rev-vdW-DF2 missed our pass mark (0.2 eV and 25%, with differences under 50% off and 85% right in sign). RPBE met it. Trends between faces are barely tested. No measured case had a halogen, a precursor or a large ligand, or was on Mo or a silicide.", "No measured case had B, Si, P, a bare cluster or a C–C scission, and the error in an energy of formation grows with each atom.", "A random 162 steps were searched again on PET-MAD alone, about three times as hard and from another seed. In rev-vdW-DF2 its top was over 0.1 eV lower (about 14% of a typical barrier) in 24, and that much higher in 11. Only 10 of the lower ones were converged saddles that lead to the products, and those were at most 0.5 eV lower.", "As a test of the program alone, VASP made r²SCAN+rVV10 single points on the same structures for 1099 steps of smaller fragments without spin. Its barriers differed from our DFT code's by a mean 0.004 eV (0.6% of their mean size), and by at most 0.03."], "outcome": "The top is a saddle that was converged on DFT's forces, with a negative curvature along its mode. DFT relaxations from its two sides gave the structures before and after it. Those could stop at 0.05 eV/Å, so either may be a shelf and no true minimum.", "top_above_the_reactants_eV": {"rev-vdW-DF2": 1.22, "r²SCAN+rVV10": 1.15, "optB88-vdW": 1.28, "RPBE": 1.32, "range": "0.17 eV, 14% of their mean size (0.13 eV without RPBE)"}, "reaction_energy_eV": {"rev-vdW-DF2": 0.16, "r²SCAN+rVV10": -0.1, "optB88-vdW": 0.25, "RPBE": 0.46, "range": "0.56 eV, 231% of their mean size (0.35 eV without RPBE)", "signs": "differ"}, "rates": {"about": "By transition-state theory, at kT/h over the highest in free energy of the top and the two sides, with no tunnelling, diffusion or count of equivalent paths. Where two fragments meet, a constant is per site, and is to be multiplied by both coverages. The adsorbate's atoms vibrate harmonically on a rigid slab, with imaginary modes and those under 50 cm⁻¹ raised to that, which understates the entropy of what is loosely bound.", "°C": [200, 300, 400], "forward": {"rev-vdW-DF2_zero_point_change_to_the_top_eV": -0.06, "rev-vdW-DF2_prefactor_over_the_top_at_300_°C_per_s": "4.5e+12", "log10_rate_constant_per_s": {"rev-vdW-DF2": [0.3, 2.5, 4.0], "r²SCAN+rVV10": [1.0, 3.1, 4.5], "optB88-vdW": [-0.3, 2.0, 3.6], "RPBE": [-0.8, 1.6, 3.2], "range": [1.8, 1.5, 1.3], "range_without_RPBE": [1.3, 1.1, 0.9]}}, "backward": {"rev-vdW-DF2_zero_point_change_to_the_top_eV": -0.02, "rev-vdW-DF2_prefactor_over_the_top_at_300_°C_per_s": "9.3e+12", "log10_rate_constant_per_s": {"rev-vdW-DF2": [1.9, 3.8, 5.2], "r²SCAN+rVV10": [-0.2, 2.1, 3.8], "optB88-vdW": [2.2, 4.1, 5.4], "RPBE": [3.9, 5.5, 6.7], "range": [4.1, 3.4, 2.9], "range_without_RPBE": [2.4, 2.0, 1.6]}}}, "in_rev-vdW-DF2": {"apart": {"CCN*": "C to 3 Ir", "C*": "C to 3 Ir", "CN*": "C to 2 Ir; N to 1 Ir"}, "along_the_path": {"before": {"eV_against_the_top_on_the_structures_mesh": -1.21, "parting_C1–C2_Å": 1.4, "bonded": "C to 3 Ir"}, "top": {"eV_against_the_top_on_the_structures_mesh": 0.0, "parting_C1–C2_Å": 1.83, "bonded": "C to 3 Ir; C to 1 Ir"}, "after": {"eV_against_the_top_on_the_structures_mesh": -0.69, "parting_C1–C2_Å": 3.17, "bonded": "C to 3 Ir (×2)"}}, "at_the_top": {"bonds_to_the_slab_Å": {"C1–Ir(s)": [1.93, 1.93, 2.06], "C2–Ir(s)": [2.0]}, "own_bonds_Å": {"C1–C2": 1.83, "C2–N3": 1.18}, "bader_charge_e": -0.65, "bader_charges_e": {"C1": -0.36, "C2": 0.74, "N3": -1.02}, "work_function_eV": {"clean": 5.75, "with_it": 6.44}, "d_band_centre_of_the_bonded_atoms_when_clean_eV": -2.13, "largest_move_of_a_slab_atom_Å": 0.16, "wavenumbers_cm-1": "312i 68 140 354 393 437 566 577 2000", "structure_Å": "C1 0.00 0.00 1.17; C2 0.00 1.56 2.13; N3 0.01 1.62 3.31; Ir(s) -1.45 -0.69 0.08; Ir(s) 1.44 -0.70 0.08; Ir(s) -0.01 1.79 0.14"}}, "run_times": ["a search for a fragment's poses with the learned potential PET-MAD (99 atoms): 591 s on 16 vCPUs (AMD EPYC).", "a search for a step's saddles with the learned potential PET-MAD (99 atoms): 912 s on 16 vCPUs (Intel Xeon).", "rev-vdW-DF2 search for a saddle and its ends in our DFT code, with the learned potential PET-MAD choosing the steps (99 atoms): 2,974 s on 16 vCPUs (Intel Xeon).", "rev-vdW-DF2 relaxation of a slab in our DFT code (96 atoms): 58 s on 16 vCPUs (AMD EPYC).", "rev-vdW-DF2 single point on a slab in our DFT code, with a search for lower electronic states, 3 runs (96 to 99 atoms): 30 to 640 s each on 16 vCPUs (AMD EPYC, Intel Xeon).", "r²SCAN+rVV10 single point on a slab in our DFT code, with a search for lower electronic states, 2 runs (96 to 99 atoms): 206 to 803 s each on 16 vCPUs (AMD EPYC, Intel Xeon).", "optB88-vdW single point on a slab in our DFT code, with a search for lower electronic states, 2 runs (96 to 99 atoms): 52 to 99 s each on 16 vCPUs (AMD EPYC, Intel Xeon).", "RPBE single point on a slab in our DFT code, with a search for lower electronic states, 2 runs (96 to 99 atoms): 39 to 88 s each on 16 vCPUs (AMD EPYC, Intel Xeon).", "searches for saddles and their ends with a learned potential, and not DFT (99 atoms): 15 s on one shared H100.", "rev-vdW-DF2 force constants of an adsorbate by finite differences in our DFT code (99 atoms): 1,326 s on 16 vCPUs (Intel Xeon)."]}